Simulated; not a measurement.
{"formula": "Sr2Ru5B4", "space_group": "Fmmm", "property": "orbital make-up of the electronic states", "method": {"name": "r²SCAN, with Löwdin's projections of the states", "program": "our DFT code", "known_error": "In our tests on 61 crystals, our DFT code and VASP agreed within 0.05 eV on a centre and 1 point on a share nine times in ten, but another choice of orbitals often changes a share by 10 to 60% of itself, and typically moves a centre by 0.1 eV, or by 0.3 for an early metal's d and 0.7 for a metal's p."}, "notes": ["Our DFT code projects the states on free atoms' orbitals, made orthogonal by Löwdin's method, and our own script averages over energy, so counts and shares are approximate.", "A shell's centre is the mean energy of the middle 80% of its filled states, over all its element's atoms, and its marks are the means around their 10% and 90% points. Its count includes its share of the bonds, so a formally empty shell has one too.", "Energies are from the Fermi level, and states are counted down to −12 eV, or −17 for B 2p. A shell may have gaps between its marks, so its centre is a mean and needn't be a level. Weight in a distant band can pull a mark far out, and the centre too.", "Densities of states are of both spins, and are converged to about 5%, except beside narrow peaks and in dips. Those at the Fermi level are averaged over about 0.1 eV, so beside a steep edge they take in its tail.", "The rest of the states lies in shells that aren't named, such as most elements' outer s, or in no orbital, as between the atoms. Most metals' empty p shells aren't projected on, so their neighbours' counts and shares take in part of that weight.", "The empty d shell of Sr is projected on for the shares, and not for the counts.", "The d shell of Sr is wide enough to take in part of the neighbours' states, so its weight at the Fermi level can be too high.", "The remaining notes are on the crystal's structure and ground state.", "r²SCAN can give a metal moments that are too large, or that the real one lacks, and can choose the wrong order."], "caution": "The crystal's structure or ground state is in some doubt; see the notes after the results.", "values": {"filled_shells": {"Ru 4d": {"electrons_per_atom": 7.3, "centre_eV": -2.45, "lower_mark_eV": -5.5, "upper_mark_eV": -0.5}, "B 2p": {"electrons_per_atom": 2.4, "centre_eV": -3.38, "lower_mark_eV": -5.3, "upper_mark_eV": -1.3}}, "states_at_the_fermi_level_per_eV_per_atom": 0.55, "mean_states_per_eV_per_atom_in_ranges_from_the_fermi_level": {"−1.5 to 0 eV": 0.91, "−0.3 to 0 eV": 0.71, "0 to 0.3 eV": 0.49, "0 to 1.5 eV": 0.37}, "shares_at_the_fermi_level_percent": {"Ru 4d": 74, "B 2p": 13, "Sr 4d": 7, "the rest": 5}, "states_at_the_fermi_level_per_eV_per_atom_of_its_element": {"Sr 4d": 0.22, "Ru 4d": 0.9, "B 2p": 0.2}}, "structure": {"cell": {"a": 5.543, "b": 10.185, "c": 11.284}, "sites": [["Sr", "8i", 0, 0, 0.3543], ["Ru", "4a", 0, 0, 0], ["Ru", "8e", 0.25, 0.25, 0], ["Ru", "8f", 0.25, 0.25, 0.25], ["B", "16m", 0, 0.1662, 0.1306]], "relaxed_in": "r²SCAN", "starting_structure": "a calculated one from the Alexandria database"}, "ground_state": {"method": "r²SCAN", "program": "our DFT code", "energy_above_hull_meV_per_atom": 94, "magnetic_order": "antiferromagnetic"}, "notes_on_the_results": {"notes": ["Within 1.5 eV of the Fermi level the density of states, per eV and atom and averaged over about 0.1 eV, is highest (1.07) at −0.85 eV. Within 1.5 eV of the Fermi level it is lowest (0.084) at +1.35 eV.", "The remaining notes are on the crystal's structure and ground state.", "The ground state leaves out spin–orbit coupling, which is strong on Ru, and can change or remove the moments, and with them the order and any gap."]}, "run_times": {"this_property": ["Our DFT code, r²SCAN single point with density of states, 2 runs (22 atoms, 196 k-points, 1,183-point k-mesh for the density of states, spin-polarised): 2.9 to 3.6 min each on 16 vCPUs.", "Of these, the runs added for the analysis of the shells (methods run: r²SCAN) used 46 vCPU-minutes.", "Of these, the runs added for the analysis of the Fermi level (methods run: r²SCAN) used 57 vCPU-minutes.", "A calculation may also rest on runs that weren't added for it."]}}